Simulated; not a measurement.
{"formula": "RhIrZnGe", "space_group": "F-43m", "property": "orbital make-up of the electronic states", "method": {"name": "r²SCAN, with Löwdin's projections of the states", "program": "our DFT code", "known_error": "In our tests on 61 crystals, our DFT code and VASP agreed within 0.05 eV on a centre and 1 point on a share nine times in ten, but another choice of orbitals often changes a share by 10 to 60% of itself, and typically moves a centre by 0.1 eV, or by 0.3 for an early metal's d and 0.7 for a metal's p."}, "notes": ["Our DFT code projects the states on free atoms' orbitals, made orthogonal by Löwdin's method, and our own script averages over energy, so counts and shares are approximate.", "A shell's centre is the mean energy of the middle 80% of its filled states, over all its element's atoms, and its marks are the means around their 10% and 90% points. Its count includes its share of the bonds, so a formally empty shell has one too.", "In our tests against measurement (in arXiv:1505.05245 and arXiv:2007.11150), r²SCAN put the d states of Zn and Cd 1.6 to 3.2 eV too high.", "Energies are from the Fermi level, and states are counted down to −12 eV, or −17 for Zn 3d, Ge 4s and Ge 4p. A shell may have gaps between its marks, so its centre is a mean and needn't be a level. Weight in a distant band can pull a mark far out, and the centre too.", "Densities of states are of both spins, and are converged to about 5%, except beside narrow peaks and in dips. Those at the Fermi level are averaged over about 0.1 eV, so beside a steep edge they take in its tail.", "The rest of the states lies in shells that aren't named, such as most elements' outer s, or in no orbital, as between the atoms. Most metals' empty p shells aren't projected on, so their neighbours' counts and shares take in part of that weight.", "These states are calculated without spin–orbit coupling, which would split Ir 5d."], "structure": {"cell": {"a": 6.019}, "sites": [["Rh", "4a", 0, 0, 0], ["Ir", "4b", 0.5, 0.5, 0.5], ["Zn", "4c", 0.25, 0.25, 0.25], ["Ge", "4d", 0.75, 0.75, 0.75]], "relaxed_in": "r²SCAN", "starting_structure": "a calculated one from the Alexandria database"}, "values": {"filled_shells": {"Rh 4d": {"electrons_per_atom": 8.5, "centre_eV": -3.3, "lower_mark_eV": -6.3, "upper_mark_eV": -1.6}, "Ir 5d": {"electrons_per_atom": 8.3, "centre_eV": -3.56, "lower_mark_eV": -6.6, "upper_mark_eV": -1.6}, "Zn 3d": {"electrons_per_atom": 10.0, "centre_eV": -7.95, "lower_mark_eV": -8.3, "upper_mark_eV": -6.7}, "Ge 4s": {"electrons_per_atom": 1.4, "centre_eV": -10.47, "lower_mark_eV": -12.0, "upper_mark_eV": -4.2}, "Ge 4p": {"electrons_per_atom": 2.9, "centre_eV": -5.59, "lower_mark_eV": -8.4, "upper_mark_eV": -2.4}}, "states_at_the_fermi_level_per_eV_per_atom": 0.44, "mean_states_per_eV_per_atom_in_ranges_from_the_fermi_level": {"−1.5 to 0 eV": 0.26, "−0.3 to 0 eV": 0.27, "0 to 0.3 eV": 0.68, "0 to 1.5 eV": 0.5}, "shares_at_the_fermi_level_percent": {"Rh 4d": 39, "Ir 5d": 29, "Ge 4p": 12, "Ge 4s": 7, "the rest": 13}, "states_at_the_fermi_level_per_eV_per_atom_of_its_element": {"Rh 4d": 0.68, "Ir 5d": 0.51, "Zn 3d": 0.009, "Ge 4s": 0.13, "Ge 4p": 0.21}}, "ground_state": {"method": "r²SCAN", "program": "our DFT code", "energy_above_hull_meV_per_atom": 74, "magnetic_order": "none"}, "notes_on_the_results": {"notes": ["Within 1.5 eV of the Fermi level the density of states, per eV and atom and averaged over about 0.1 eV, is highest (0.77) at +0.25 eV. It stays above half of that from −0.03 to +1.08 eV. Within 1.5 eV of the Fermi level it is lowest (0.18) at −0.50 eV."]}, "run_times": {"this_property": ["Our DFT code, r²SCAN single point with density of states (4 atoms, 10×10×10 k-mesh, 19×19×19 k-mesh for the density of states): 22 s on 4 vCPUs (AMD EPYC)."]}}